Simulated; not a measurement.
{"step": "Al(CH3)3* + ScCl3* → Al(CH3)3Cl* + ScCl2*", "face": "Al₃Sc(111)", "about": "Part of a network of reactions for the thermal atomic layer deposition of Al3Sc on itself. The slab was cut from the crystal at rev-vdW-DF2's lattice (a = 4.094 Å), and is 7.3 Å thick, with its lowest 50% of atoms held and Al and Sc outermost. In rev-vdW-DF2 it had the lowest surface energy of 9 endings of 5 low-index faces that aren't polar, each in its smallest cell, at chemical potentials midway between those of the film's equilibria with its two neighbouring solids. In rev-vdW-DF2's tests of this slab with Cl, CO and an adatom, a finer k-mesh than the energies' moved an energy of adsorption by up to 0.03 eV (2.3%), a wider cell (where the site was the same) by 0.04 eV (2.8%), and more held layers by 0.11 eV (7.6%), where the percentages are of those energies' mean size.", "method": "Plane-wave PAW DFT in our DFT code. rev-vdW-DF2 made the structures and vibrations, from starts that learned potentials proposed, and r²SCAN+rVV10, optB88-vdW and RPBE are single points on those structures. optB88-vdW is close kin to rev-vdW-DF2, so their agreement shows little, and RPBE has no dispersion, so it binds large fragments too weakly. A star marks what is adsorbed. Each fragment is alone in its cell on a clean face, where a film that grows is crowded and rough. Energies are electronic, with no zero-point energy unless they say so. The slab is Al48Sc16, with its lowest 32 atoms held, in a cell of 1.16 nm² by 27.5 Å, with a dipole correction. Its k-mesh is 2×2 shifted for structures and 3×3 shifted for energies, which are extrapolated from a Gaussian smearing of 0.2 eV. Each energy had a search for lower electronic states. rev-vdW-DF2's also tested for a magnet, and the other methods have spin only where it found one. Wavenumbers are with the slab held still, so by the reduced mass the stretch of a bond to one of its atoms is too low, by up to about half where that atom is much the lighter. Reactants and products are each at their lowest found, and apart, from runs that aren't among those timed here. For a metal complex that any cycle doses, a whole silane, H2, O2, O3 and N2O, that is only among the forms in which it lands from the gas. Atoms count as bonded within 1.22 times the sum of their covalent radii plus 0.1 Å, and hollows of different stacking aren't told apart.", "search": "The learned potential PET-MAD began 36 scans and 80 guesses with the bonds half made, and refined the lowest. Another learned potential climbed from 32 copies of the lowest tops. DFT tried 1 of the lowest paths, and a lower one may exist. Moves between sites and conformers are taken to be faster than the step. One calculator jumped between all these structures, which is the likely cause of any warning on its trajectory's energy.", "known_errors": ["Against 15 barriers of small molecules on Ru, Rh, Ir and NiAl, derived from measurements (three are those of functionals that match molecular beams, one of them RPBE), the mean absolute error was 0.41 eV (46% of the mean size) in rev-vdW-DF2, 0.50 (55%) in r²SCAN+rVV10, 0.35 (39%) in optB88-vdW and 0.16 (18%) in RPBE. On average rev-vdW-DF2 put the 7 from the gas 0.56 eV (77%) too low, the 5 splittings on the surface 0.29 eV (31%) too low and the 3 recombinations 0.28 eV (22%) too high. In rev-vdW-DF2, 29 differences between them of over 0.2 eV (0.87 on average) were 58% off, and 86% had the right sign. So rev-vdW-DF2 missed our pass mark (0.2 eV and 25%, with differences under 50% off and 85% right in sign). RPBE met it. Trends between faces are barely tested. No measured case had a halogen, a precursor or a large ligand, or was on Mo or a silicide.", "In all 26 whole reactions that were checked against tabulated enthalpies (of metal halides, carbonyls and RuO₄), all four methods put the way from the gaseous precursor to the film too far uphill, by a mean 1.6 to 1.9 eV a molecule (47% to 57% of the mean size). Their spread doesn't show this error, and how it's shared among the steps is unknown.", "A random 162 steps were searched again on PET-MAD alone, about three times as hard and from another seed. In rev-vdW-DF2 its top was over 0.1 eV lower (about 14% of a typical barrier) in 24, and that much higher in 11. Only 10 of the lower ones were converged saddles that lead to the products, and those were at most 0.5 eV lower.", "As a test of the program alone, VASP made r²SCAN+rVV10 single points on the same structures for 1099 steps of smaller fragments without spin. Its barriers differed from our DFT code's by a mean 0.004 eV (0.6% of their mean size), and by at most 0.03."], "outcome": "On the lowest proposed path DFT couldn't converge this step's saddle, so the barrier is only an estimate, which may be too high or too low. The top is no stationary point: DFT relaxed it with its reacting coordinates held where PET-MAD's path was highest, and with springs on any other bond within the adsorbate that was about to part. ", "reaction_energy_eV": {"rev-vdW-DF2": 1.05, "r²SCAN+rVV10": 1.12, "optB88-vdW": 1.04, "RPBE": 0.95, "range": "0.17 eV, 16% of their mean size (0.08 eV without RPBE)", "signs": "agree"}, "in_rev-vdW-DF2": {"apart": {"Al(CH3)3*": "Al to 2 Al and 1 Sc; C to 1 Sc; H to 1 Sc", "ScCl3*": "Sc to 3 Al; Cl to 1 Sc (×3)", "Al(CH3)3Cl*": "Cl to 1 Al and 1 Sc", "ScCl2*": "Sc to 3 Al and 2 Sc; Cl to 1 Sc (×2)"}, "at_the_top": {"bonds_to_the_slab_Å": {"C10–Sc(s)": [2.61], "H12–Sc(s)": [2.23], "Sc14–Al(s)": [2.79, 3.01, 3.06], "Sc14–Sc(s)": [3.65], "Cl15–Sc(s)": [2.59], "Cl17–Sc(s)": [2.61]}, "own_bonds_Å": {"Al1–C2": 2.05, "Al1–C6": 1.97, "Al1–C10": 2.04, "C2–Sc14": 2.32, "H3–Sc14": 2.25, "H5–Sc14": 2.21, "Sc14–Cl15": 2.46, "Al1–Cl16": 2.17, "Sc14–Cl17": 2.47}, "bader_charge_e": -0.59, "bader_charges_e": {"Al1": 2.32, "C2": -0.71, "C6": -0.7, "C10": -0.67, "Sc14": 1.59, "Cl15": -0.71, "Cl16": -0.83, "Cl17": -0.72}, "work_function_eV": {"clean": 4.43, "with_it": 5.59}, "d_band_centre_of_the_bonded_atoms_when_clean_eV": 1.95, "largest_move_of_a_slab_atom_Å": 0.36, "wavenumbers_cm-1": "2 43 53 55 60 65 73 81 98 105 122 137 153 162 176 184 210 241 252 273 291 301 307 416 529 557 604 625 650 668 754 818 843 911 954 1182 1314 1339 1354 1383 1398 1407 2768 2795 2900 2903 2937 2970 3011 3018 3037"}}, "notes": ["In r²SCAN+rVV10 the top lies below the reactants or the products, so the barrier is only the rise to the higher of those."], "notes_on_the_results": {"doubts": ["The minimum just after the top lies 0.35 eV below the products apart, so the way back from there is that much higher."]}, "run_times": ["a search for a fragment's poses with the learned potential PET-MAD (77 atoms): 816 s on 16 vCPUs (AMD EPYC).", "a search for a step's saddles with the learned potential PET-MAD (81 atoms): 4,332 s on 16 vCPUs (AMD EPYC).", "rev-vdW-DF2 search for a saddle and its ends in our DFT code, with the learned potential PET-MAD choosing the steps (81 atoms): 4,832 s on 16 vCPUs (AMD EPYC).", "rev-vdW-DF2 relaxation of a slab in our DFT code (64 atoms): 17 s on 16 vCPUs (AMD EPYC).", "rev-vdW-DF2 single point on a slab in our DFT code, with a search for lower electronic states, 3 runs (64 to 81 atoms): 16 to 178 s each on 16 vCPUs (AMD EPYC).", "r²SCAN+rVV10 single point on a slab in our DFT code, with a search for lower electronic states, 2 runs (64 to 81 atoms): 87 to 134 s each on 16 vCPUs (AMD EPYC).", "optB88-vdW single point on a slab in our DFT code, with a search for lower electronic states, 2 runs (64 to 81 atoms): 23 to 53 s each on 16 vCPUs (AMD EPYC).", "RPBE single point on a slab in our DFT code, with a search for lower electronic states, 2 runs (64 to 81 atoms): 19 to 29 s each on 16 vCPUs (AMD EPYC).", "searches for saddles and their ends with a learned potential, and not DFT (81 atoms): 45 s on one shared H100.", "rev-vdW-DF2 force constants of an adsorbate by finite differences in our DFT code, 3 runs (81 atoms): 366 to 496 s each on 16 vCPUs (AMD EPYC, Intel Xeon)."]}